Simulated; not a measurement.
{"formula": "Ba3RhBi", "space_group": "Pm-3m", "property": "relaxed structure and formation energy", "method": {"name": "r²SCAN+rVV10", "program": "our DFT code"}, "notes": ["A learned potential took the relaxation's first steps, and DFT finished it. No distortion of lower symmetry was looked for, except any that an order of spins or orbitals brings, so the crystal may be unstable against one.", "The hull is built from a list of measured and predicted phases of these elements, in the same method. Most of those were relaxed by a learned potential and then loosely by DFT, which in a few left the potential's cell as it was.", "In our tests the cohesive energies of 22 transition metals missed by 0.4 eV per atom on average, and a compound carries its elements' errors in proportion.", "Without spin–orbit coupling, which lowers free atoms of Tl, Pb, Bi and Po, the cohesive energy is too high.", "The states at the Fermi level are averaged over about 0.1 eV.", "The formation energy is relative to bcc Ba, fcc Rh and rhombohedral Bi.", "Our list of phases has no other structure of this formula, so none was compared."], "values": {"formation_energy_eV_per_atom": -0.667, "energy_above_hull_meV_per_atom": 63, "cohesive_energy_eV_per_atom": 3.68, "band_gap_eV": 0.0, "states_at_fermi_level_per_eV_per_atom": 0.2, "unenhanced_sommerfeld_coefficient_mJ_per_K2_per_mol_of_atoms": 0.48, "density_g_per_cm3": 6.25, "volume_Å3_per_atom": 38.46, "magnetic_order": "none", "formation_energy_with_spin_orbit_eV_per_atom": -0.654, "band_gap_with_spin_orbit_eV": 0.0, "states_at_fermi_level_with_spin_orbit_per_eV_per_atom": 0.2, "dimensions_of_bonding": 3, "is_polar": false, "nearest_neighbours_Å": {"Ba–Rh": 2.89, "Ba–Bi": 4.08}, "neighbours": {"Ba": "2 Rh at 2.89 Å (180° apart), 8 Ba at 4.08 Å and 4 Bi at 4.08 Å", "Rh": "6 Ba at 2.89 Å [octahedron]", "Bi": "12 Ba at 4.08 Å [cuboctahedron]"}, "lowest_mixture_of_other_formulas": [{"formula": "Ba5RhBi2", "space_group": "Pbam", "share_of_atoms": 0.8, "formation_energy_eV_per_atom": -0.867, "structure_is_by_analogy": true}, {"formula": "Ba2Rh3", "space_group": "Cmce", "share_of_atoms": 0.143, "formation_energy_eV_per_atom": -0.186, "structure_is_from": "OQMD"}, {"formula": "Ba3Rh", "space_group": "C2/m", "share_of_atoms": 0.057, "formation_energy_eV_per_atom": -0.191, "structure_is_by_analogy": true}], "energy_above_that_mixture_meV_per_atom": 63}, "structure": {"cell": {"a": 5.772}, "sites": [["Ba", "3c", 0, 0.5, 0.5], ["Rh", "1b", 0.5, 0.5, 0.5], ["Bi", "1a", 0, 0, 0]], "relaxed_in": "r²SCAN+rVV10", "before_relaxation": {"source": "a calculated one from the Alexandria database", "space_group": "Pm-3m", "cell": {"a": 5.921}, "sites": [["Ba", "3c", 0, 0.5, 0.5], ["Rh", "1b", 0.5, 0.5, 0.5], ["Bi", "1a", 0, 0, 0]]}}, "notes_on_the_results": {"notes": ["The values with spin–orbit coupling rest on a further run, with no atom moved. All the others leave it out. In our tests on six compounds, our DFT code and VASP differed by 0.01 eV per atom on average in the coupling's effect on the formation energy. The coupling's change in the states at the Fermi level is only rough, above all near a band's edge, since its tetrahedra aren't corrected for the bands' curvature.", "No moments survive from a start with parallel spins.", "Its electrons could fill whole bands, but these overlap the next by at least 0.90 eV.", "With spin–orbit coupling it has no gap, as the last band that the electrons could fill and the next overlap by at least 0.86 eV. Without it there is none, as they overlap by at least 0.90 eV. The two overlaps come from different k-points, so a change in them needn't all be the coupling's."], "on_the_method": {"known_error": "On compounds with a large volume per atom in our tests, it missed measured formation enthalpies by 0.06 eV per atom and volumes by 1.7% on average. Its competing phases and elements may have used any of our builds. Put on one zero, their energies agreed within 0.13 meV per atom in nine of ten, but about one magnetic run in fifty ended in another state."}}, "run_times": {"relaxation_and_ground_state": ["The learned potential PET-MAD, first guess at the structure, which DFT may not use (5 atoms): 10 s on 4 vCPUs (AMD EPYC).", "Our DFT code, r²SCAN+rVV10 single point, 3 runs (5 atoms): from 8 s (54 k-points, spin-polarised) to 12 s (256 k-points, spin-polarised, light settings) on 4 vCPUs (Intel Xeon), summing to 28 s.", "Our DFT code, r²SCAN+rVV10 relaxation, 2 runs (5 atoms, 4 steps): 12 s (256 k-points) and 20 s (500 k-points) on 4 vCPUs (Intel Xeon).", "Our DFT code, r²SCAN+rVV10 single point with band energies (5 atoms, 256 k-points, bands at 55 k-points): 14 s on 4 vCPUs (Intel Xeon).", "Our DFT code, r²SCAN+rVV10 single point with density of states (5 atoms, 5×5×5 k-mesh, 10×10×10 k-mesh for the density of states): 13 s on 4 vCPUs (Intel Xeon).", "Our DFT code, r²SCAN+rVV10+SOC single point with density of states (5 atoms, 5×5×5 k-mesh, 10×10×10 k-mesh for the density of states): 28 s on 16 vCPUs (Intel Xeon).", "Our DFT code, r²SCAN+rVV10+SOC single point with band energies (5 atoms, 5×5×5 k-mesh, bands at 8 k-points): 14 s on 4 vCPUs (Intel Xeon).", "Together these used 15 vCPU-minutes."]}}